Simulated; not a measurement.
{"formula": "Li2PbI4", "space_group": "C2/m", "property": "band gap", "method": {"name": "HSE06, without phonons or spin–orbit coupling, but for the values that name the coupling", "program": "dft", "known_error": "In our tests on ten halides of Tl or Pb, HSE06 without spin–orbit coupling missed the measured gap by 0.3 eV on average, either way."}, "notes": ["The change that spin–orbit coupling makes to the gap is from HSE06 made self-consistent with it.", "In our tests on five halides of Tl or Pb, HSE06's gap with the coupling was 0.4 to 1.0 eV narrower than the measured one.", "Coordinates of k are in the reciprocal axes of the conventional cell."], "caution": "The crystal's structure or ground state is in some doubt; see the notes after the results.", "structure": {"cell": {"a": 15.626, "b": 4.578, "c": 7.337, "beta": 111.92}, "sites": [["Li", "4i", 0.2826, 0, 0.3343], ["Pb", "2a", 0, 0, 0], ["I", "4i", 0.1287, 0, 0.4592], ["I", "4i", 0.3614, 0, 0.034]], "relaxed_in": "r²SCAN+rVV10", "starting_structure": "a calculated one from the Alexandria database"}, "values": {"band_gap_eV": 3.13, "gap_type": "direct", "valence_top_at": "zone-boundary point k = (1, 0, 0)", "conduction_bottom_at": "zone-boundary point k = (1, 0, 0)", "least_direct_gap_eV": 3.13, "band_gap_with_spin_orbit_eV": 2.44, "least_direct_gap_with_spin_orbit_eV": 2.44}, "ground_state": {"method": "r²SCAN+rVV10", "program": "dft", "energy_above_hull_meV_per_atom": 27, "band_gap_eV": 2.78, "band_gap_with_spin_orbit_eV": 2.1, "magnetic_order": "none"}, "notes_on_the_results": {"notes": ["The remaining notes are on the crystal's structure and ground state.", "The crystal's relaxation moved far from the starting structure."]}, "run_times": {"this_property": ["HSE06 single point with band energies (7 atoms, 45 k-points, bands at 7 k-points): 22 s on 16 vCPUs (Intel Xeon).", "HSE06 single point (7 atoms, 16 k-points): 9 s on 16 vCPUs (Intel Xeon).", "HSE06+SOC single point (7 atoms, 16 k-points): 23 s on 16 vCPUs (AMD EPYC).", "Together these used 14 vCPU-minutes."]}}